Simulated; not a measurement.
{"formula": "Sc5CoZn4", "space_group": "P4/mmm", "property": "Bader charges", "method": {"name": "r²SCAN, with Bader's analysis of the density", "program": "our DFT code", "known_error": "In our tests on over 100 crystals, our DFT code's and VASP's mean charges of an element differed by 0.01 e in the median, and by about 0.3 e at most, in perchlorates, where our DFT code's match a calculation with all the electrons."}, "notes": ["Sites are numbered by element in the order of the structure's list, and are given only where an element's atoms differ by 0.05 e or more.", "A Bader charge is not an oxidation state: in a salt it's usually smaller, and in an alloy it also counts how the atoms share the space.", "Our own script averages the atoms' charges, and gives any maximum of the density on a bond between two like atoms of a non-metal or metalloid to those atoms.", "Electrons between the atoms, as in an electride, count as an atom's unless the density has a maximum there.", "The remaining notes are on the crystal's structure and ground state.", "r²SCAN puts the magnetic metals Cr, Fe and Co too low in energy beside many of their compounds, so one that has been made can seem unstable, most of all where that element is among its competing phases.", "r²SCAN can give a metal moments that are too large, or that the real one lacks, and can choose the wrong order."], "caution": "The crystal's structure or ground state is in some doubt; see the notes after the results.", "values": {"mean_charges_e": {"Sc": 1.45, "Co": -1.62, "Zn": -1.4}, "charges_of_unlike_sites_e": {"Zn1": -1.45, "Zn2": -1.36}, "mean_basin_volumes_Å3": {"Sc": 12.0, "Co": 22.6, "Zn": 24.2}}, "structure": {"cell": {"a": 3.283, "c": 16.633}, "sites": [["Sc", "1a", 0, 0, 0], ["Sc", "2g", 0, 0, 0.2036], ["Sc", "2g", 0, 0, 0.4097], ["Co", "1d", 0.5, 0.5, 0.5], ["Zn", "2h", 0.5, 0.5, 0.1015], ["Zn", "2h", 0.5, 0.5, 0.3064]], "relaxed_in": "r²SCAN", "starting_structure": "a calculated one from the Alexandria database"}, "ground_state": {"method": "r²SCAN", "program": "our DFT code", "energy_above_hull_meV_per_atom": 3, "magnetic_order": "ferromagnetic", "kind_of_order_is_decided_in_this_method": false}, "repeats": [{"of": "Bader's analysis", "report": ["The program critic2 divided VASP's r²SCAN density of our DFT code's structure among the atoms by Bader's method.", "Bader charges, in e, as each element's mean: Sc +1.43, Co −1.59 and Zn −1.39.", "Where an element's atoms differ, their charges by site are: Zn1 −1.43 and Zn2 −1.35."]}], "notes_on_the_results": {"notes": ["The remaining notes are on the crystal's structure and ground state.", "The magnetic order is undecided, since the lowest states are too close to rank with confidence."]}, "run_times": {"this_property": ["Our DFT code, r²SCAN single point with Bader charges (10 atoms, 484 k-points, spin-polarised): 88 s on 4 vCPUs (AMD EPYC)."]}}